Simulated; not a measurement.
{"formula": "GaAlN2", "space_group": "I-42d", "property": "Seebeck coefficient against doping and temperature", "of": {"carriers": "holes"}, "method": {"name": "Boltzmann equation at a constant relaxation time, on r²SCAN's bands with spin–orbit coupling", "program": "The DFT code and BoltzTraP2 26.3.1"}, "notes": ["BoltzTraP2 interpolated the bands from 253 k-points that symmetry leaves distinct, and misses further points near the edges by about 1 meV.", "Each mass is that of one parabolic band with as many holes and the same conductivity or Seebeck coefficient.", "The values without an axis are for grains of all orientations side by side.", "While one sign of carrier conducts, the coefficient depends on how the relaxation time changes with energy, and not on its length. The second set of values has scattering in proportion to the density of states, which in doped crystals missed measurements by more, nearly always falling short, and sometimes had the wrong sign.", "Doping only moves the Fermi level in the static crystal's bands, which is crude at 10²¹ per cm³. Phonon drag and polarons are left out, and whether the crystal can be so doped or so heated isn't calculated.", "The remaining notes are on the crystal's structure and ground state.", "The gap in r²SCAN is typically 20 to 30% too narrow, by our tests."], "caution": "Some of these results are doubtful; see the notes after them.", "structure": {"cell": {"a": 4.432, "c": 8.871}, "sites": [["Ga", "4a", 0, 0, 0], ["Al", "4b", 0, 0, 0.5], ["N", "8d", 0.2626, 0.25, 0.125]], "relaxed_in": "r²SCAN", "starting_structure": "a calculated one from the Alexandria database"}, "values": {"net_doping_per_cm3": [1e+18, 1e+19, 1e+20, 1e+21], "seebeck_coefficient_microvolt_per_K": {"300 K": [674, 477, 284, 116], "600 K": [770, 572, 374, 187], "900 K": [821, 623, 425, 232]}, "seebeck_coefficient_with_scattering_by_density_of_states_microvolt_per_K": {"300 K": [569, 374, 202, 83], "600 K": [705, 508, 314, 145], "900 K": [767, 569, 373, 187]}, "seebeck_coefficient_by_axis_microvolt_per_K": {"a": {"300 K": [676, 478, 285, 116], "600 K": [770, 572, 375, 187], "900 K": [822, 623, 426, 232]}, "c": {"300 K": [671, 474, 282, 116], "600 K": [768, 570, 373, 186], "900 K": [821, 623, 425, 232]}}, "conductivity_over_relaxation_time_1e18_per_ohm_m_s": {"300 K": [0.023, 0.23, 2.3, 22], "600 K": [0.022, 0.22, 2.2, 22], "900 K": [0.022, 0.22, 2.2, 22]}, "conductivity_over_relaxation_time_by_axis_1e18_per_ohm_m_s": {"a": {"300 K": [0.022, 0.22, 2.2, 22], "600 K": [0.022, 0.22, 2.2, 22], "900 K": [0.022, 0.22, 2.2, 22]}, "c": {"300 K": [0.023, 0.23, 2.3, 23], "600 K": [0.023, 0.23, 2.3, 22], "900 K": [0.022, 0.22, 2.2, 22]}}, "fermi_level_below_the_valence_band_top_eV": {"300 K": [-0.12, -0.06, 0.0, 0.1], "600 K": [-0.31, -0.19, -0.07, 0.07], "900 K": [-0.53, -0.35, -0.17, 0.03]}, "conductivity_mass_in_electron_masses": {"300 K": [1.2, 1.2, 1.2, 1.3], "600 K": [1.3, 1.3, 1.3, 1.3], "900 K": [1.3, 1.3, 1.3, 1.3]}, "seebeck_mass_in_electron_masses": {"300 K": [4.1, 4.1, 4.2, 4.3], "600 K": [4.2, 4.3, 4.3, 4.3], "900 K": [4.2, 4.2, 4.2, 4.2]}, "highest_power_factor_over_relaxation_time_1e10_W_per_m_K2_s": {"300 K": 30, "600 K": 77, "900 K": 120}, "doping_at_that_power_factor_per_cm3": {"300 K": 8e+20, "600 K": 1e+21, "900 K": 1e+21}, "seebeck_coefficient_at_that_power_factor_microvolt_per_K": {"300 K": 130, "600 K": 187, "900 K": 232}, "gap_of_these_bands_eV": 3.43}, "ground_state": {"method": "r²SCAN", "program": "dft", "energy_above_hull_meV_per_atom": 14, "magnetic_order": "none"}, "notes_on_the_results": {"notes": ["The bands have a gap of 3.43 eV, against a gap of 3.43 eV without spin–orbit coupling.", "Within 0.3 eV of their top, the valence bands have maxima at Γ (one valley) and at Γ (one valley, shared by 2 bands, 0.03 eV lower).", "The highest power factor is sought among the dopings of 10¹⁷ to 10²¹ per cm³ that give the coefficient the carriers' own sign, and leave the Fermi level within 0.5 eV of the gap. At 600 and 900 K it is still rising at one of those limits.", "The remaining notes are on the crystal's structure and ground state.", "Another structure of this formula, one from the Materials Project in space group P3m1, lies 6 meV per atom below the crystal."], "on_the_method": {"known_error": "In our only tests with gaps over 1 eV in r²SCAN, on three oxides and TiCoSb, whose gaps reach 2.2 eV, it fell short of all 14 measured coefficients, typically by a third."}}, "run_times": {"this_property": ["r²SCAN+SOC single point with band energies, 3 runs (8 atoms, 5×5×5 k-mesh): from 6 s (bands at 50 k-points) to 13 s (bands at 141 k-points) on 16 vCPUs (AMD EPYC), summing to 29 s.", "r²SCAN+SOC single point with band energies (8 atoms, 5×5×5 k-mesh, bands at 5 k-points): 6 s on 4 vCPUs (AMD EPYC).", "BoltzTraP2, band interpolation and Boltzmann transport (8 atoms, 16 bands, 253 irreducible k-points): 21 s on 4 vCPUs (Intel Xeon).", "BoltzTraP2, band interpolation and search for valleys (8 atoms, 16 bands, 253 irreducible k-points): 21 s on 4 vCPUs (Intel Xeon).", "Together these used 11 vCPU-minutes."]}}